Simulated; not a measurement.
{"formula": "SrPuIrO6", "space_group": "P-31c", "property": "magnetic ground state among collinear orders", "method": {"name": "r²SCAN+U (U = 1 eV on Pu)", "program": "dft", "known_error": "Our tests don't give its error for the magnetic order of a compound of Np or Pu, and it can choose the wrong order, or give one to a crystal that really has none."}, "notes": ["The moments are spins alone, and a site's is that within a sphere whose radius is about 0.4 of its atom's shortest bond. That holds only a third to three quarters of a 4d or 5d ion's spin.", "The values with spin–orbit coupling rest on a further run, with no atom moved and the spins started along c. All the others leave it out. A small change in an actinide's spin doesn't show that the coupling matters little.", "The moments on plutonium are the spins alone, without the orbital moment, which opposes the spin and is usually as large or larger. The real moments on plutonium, and their order, may be quite different, or they may vanish.", "The ground state's band edges weren't searched for again with spin–orbit coupling, so its gap with that may be too wide. The ground state's two gaps alone don't show whether spin–orbit coupling has inverted the bands.", "With spin–orbit coupling a gap in r²SCAN+U is usually too narrow, unless the bands are inverted, so it needn't be nearer the real one than the gap without.", "The magnetic orders were compared without spin–orbit coupling, which is strong on Ir, and can change which is lowest."], "caution": "Some of these results are doubtful; see the notes after them.", "structure": {"cell": {"a": 5.433, "c": 10.694}, "sites": [["Sr", "2b", 0, 0, 0], ["Pu", "2c", "1/3", "2/3", 0.25], ["Ir", "2d", "2/3", "1/3", 0.25], ["O", "12i", 0.026, 0.3765, 0.6469]], "relaxed_in": "r²SCAN+U (U = 1 eV on Pu)", "starting_structure": "a calculated one from the Alexandria database"}, "values": {"magnetic_order": "antiferromagnetic", "net_moment_μB_per_formula_unit": 0.0, "site_moments_μB": {"Pu": [2.93, -2.93], "Ir": [0.8, -0.8], "O": [0.15, -0.15, 0.0]}, "with_spin_orbit": {"sizes_of_spin_moments_μB": {"Pu": 2.72, "Ir": 0.72, "O": {"from": 0.01, "to": 0.14}}}, "without_it_on_the_same_k_points": {"sizes_of_spin_moments_μB": {"Pu": 2.93, "Ir": 0.8, "O": {"from": 0.01, "to": 0.16}}}}, "ground_state": {"method": "r²SCAN+U", "program": "dft", "energy_above_hull_meV_per_atom": 83}, "notes_on_the_results": {"notes": ["By their coarse meshes of k-points, the list's energies can be several meV off.", "Spins are opposed in 1/3 of the Ir–Pu pairs at 3.14 Å. The spins form (100) layers 1.6 to 3.1 Å apart, two up and two down.", "This is the lowest state found from 13 collinear starts. The list's distances and energies, per Pu or Ir atom, are from rougher runs with fewer k-points, on the structure relaxed from parallel spins. With the two compared states relaxed and with the full k-points, this state lies 27 meV per Pu or Ir atom below the state that parallel spins led to. The order that is lowest in the list has no final run to set against this one, so the pattern of the opposed spins is in doubt. Some spins of a parallel start turned over by themselves, so there is no relaxed parallel state to compare with. The list leaves out further states, from +12.3 up.", "In its magnetic order, a distortion strains the crystal by up to 0.7% and shifts atoms by up to 0.04 Å, which is averaged out in the structure that is given. Before that averaging, Pu has 6 O (2 at 2.11, 2 at 2.15 and 2 at 2.19 Å); Ir has 6 O (2 at 1.93, 2 at 1.96 and 2 at 2.00 Å).", "The electrons with a U may settle in several states, and this is the lowest that a search found in this cell.", "The crystal has moments on Ir, which has no U, and in our tests on such compounds the gap in r²SCAN+U was typically a third of HSE06's."]}}